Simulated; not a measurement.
{"formula": "Rb3SmEr2S6", "space_group": "C2/m", "property": "relaxed structure and formation energy", "method": {"name": "r²SCAN+rVV10", "program": "our DFT code"}, "notes": ["A learned potential took the relaxation's first steps, and DFT finished it. No distortion of lower symmetry was looked for, except any that an order of spins or orbitals brings, so the crystal may be unstable against one.", "The hull is built from a list of measured and predicted phases of these elements, in the same method. Most of those were relaxed by a learned potential and then loosely by DFT, which in a few left the potential's cell as it was.", "A label such as Rb1 counts that element's sites, in the structure's order.", "The formation energy is relative to bcc Rb, rhombohedral Sm, hcp Er (taken without spin, though weak 5d moments would lower that metal by about 20 meV per atom in r²SCAN with 4f frozen) and orthorhombic S₈.", "Our list of phases has no other structure of this formula, so none was compared.", "Sm and Er are calculated as trivalent, with their 4f electrons held in the core, so those moments and levels are left out. Their PAW files are pslibrary's, regenerated with an added f projector that was set by agreement with VASP.", "Holding 4f in the core leaves false steps in formation energy from one lanthanide to the next. The energy above the hull mostly cancels these steps. A frozen 4f shell overstates the lanthanides' contraction. In our r²SCAN tests against measured cells, insulators' volumes were typically 2% too large with Pr or Nd and 1 to 2% too small with Dy to Tm, against 0.5% too large with Y, La or Lu. Sm's empty 4f level may really lie below the conduction band, and narrow the gap.", "The gap in r²SCAN+rVV10 is usually too narrow, unless a real 4f level lies inside it."], "values": {"formation_energy_eV_per_atom": -2.17, "energy_above_hull_meV_per_atom": 3, "band_gap_eV": 2.59, "gap_is_direct": false, "least_direct_gap_eV": 2.96, "density_g_per_cm3": 4.8, "volume_Å3_per_atom": 26.93, "magnetic_order_without_4f_moments": "none", "dimensions_of_bonding": 3, "is_polar": false, "nearest_neighbours_Å": {"Er–S": 2.74, "Sm–S": 2.81, "Rb–S": 3.26}, "neighbours": {"Rb1": "6 S (2 at 3.26 and 4 at 3.32 Å) [RbS₆ octahedron, angles 75 to 105°]", "Rb2": "6 S (2 at 3.27, 2 at 3.31 and 2 at 3.32 Å) [RbS₆ octahedron, angles 75 to 106°]", "Sm": "6 S at 2.81 Å [SmS₆ octahedron, angles 85 to 95°]", "Er": "6 S at 2.74 Å [ErS₆ octahedron, angles 85 to 94°]", "S1": "2 Er at 2.74 Å, 1 Sm at 2.81 Å and 3 Rb (1 at 3.26 and 2 at 3.31 Å)", "S2": "2 Er at 2.74 Å, 1 Sm at 2.81 Å and 3 Rb (1 at 3.27 and 2 at 3.32 Å)"}, "lowest_mixture_of_other_formulas": [{"formula": "RbErS2", "space_group": "R-3m", "share_of_atoms": 0.667, "formation_energy_eV_per_atom": -2.182, "structure_is_from": "the Materials Project"}, {"formula": "RbSmS2", "space_group": "R-3m", "share_of_atoms": 0.333, "formation_energy_eV_per_atom": -2.156, "structure_is_from": "the Materials Project"}], "energy_above_that_mixture_meV_per_atom": 3}, "structure": {"cell": {"a": 7.002, "b": 12.127, "c": 7.961, "beta": 107.06}, "sites": [["Rb", "2a", 0, 0, 0], ["Rb", "4g", 0, 0.3349, 0], ["Sm", "2d", 0, 0.5, 0.5], ["Er", "4h", 0, 0.1668, 0.5], ["S", "4i", 0.2234, 0, 0.6934], ["S", "8j", 0.2353, 0.3294, 0.694]], "relaxed_in": "r²SCAN+rVV10", "before_relaxation": {"source": "a calculated one from the Alexandria database", "space_group": "C2/m", "cell": {"a": 7.08, "b": 12.263, "c": 8.046, "beta": 107.07}, "sites": [["Rb", "2a", 0, 0, 0], ["Rb", "4g", 0, 0.3344, 0], ["Sm", "2d", 0, 0.5, 0.5], ["Er", "4h", 0, 0.1668, 0.5], ["S", "4i", 0.2232, 0, 0.6918], ["S", "8j", 0.2344, 0.3296, 0.6921]]}}, "notes_on_the_results": {"notes": ["Through its 6 S, Sm shares edges with 6 Er. Through its 6 S, Er shares edges with 3 Sm and 3 Er. That count leaves out Rb.", "No moments survive from a start with parallel spins.", "The band gap is indirect, from Γ to the zone-boundary point k = (0, 1, 0). The least direct gap lies at a point near k = (0.49, 0.35, −0.47). Here k is in the reciprocal axes of the conventional cell."], "on_the_method": {"known_error": "On compounds with a large volume per atom in our tests, it missed measured formation enthalpies by 0.06 eV per atom and volumes by 1.7% on average. Its competing phases and elements may have used any of our builds. Put on one zero, their energies agreed within 0.13 meV per atom in nine of ten, but about one magnetic run in fifty ended in another state."}}, "run_times": {"relaxation_and_ground_state": ["The learned potential PET-OMat, first guess at the structure, which DFT may not use (12 atoms): 10 s on 4 vCPUs (AMD EPYC).", "Our DFT code, r²SCAN+rVV10 single point (12 atoms, 30 k-points, spin-polarised): 19 s on 4 vCPUs (Intel Xeon).", "Our DFT code, r²SCAN+rVV10 single point (12 atoms, 135 k-points): 5 s on 16 vCPUs (AMD EPYC).", "Our DFT code, r²SCAN+rVV10 relaxation (12 atoms, 30 k-points, 5 steps): 6 s on 16 vCPUs (AMD EPYC).", "Our DFT code, r²SCAN+rVV10 single point with band energies (12 atoms, 30 k-points, bands at 77 k-points): 12 s on 16 vCPUs (Intel Xeon).", "Our DFT code, r²SCAN+rVV10 single point with band energies, 2 runs (12 atoms, 30 k-points): 13 s (bands at 17 k-points) and 14 s (bands at 18 k-points) on 4 vCPUs (Intel Xeon).", "Together these used 9.9 vCPU-minutes."]}}